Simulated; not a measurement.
{"formula": "EuB4O7", "space_group": "Pmn2_1", "property": "Bader charges", "method": {"name": "r²SCAN, with Bader's analysis of the density", "program": "our DFT code", "known_error": "In our tests on over 100 crystals, our DFT code's and VASP's mean charges of an element differed by 0.01 e in the median, and by about 0.3 e at most, in perchlorates, where our DFT code's match a calculation with all the electrons."}, "notes": ["A Bader charge is not an oxidation state: in a salt it's usually smaller, and in an alloy it also counts how the atoms share the space.", "Our own script averages the atoms' charges, and gives any maximum of the density on a bond between two like atoms of a non-metal or metalloid to those atoms.", "The remaining notes are on the crystal's structure and ground state.", "r²SCAN can make the volume of a compound of divalent Eu 5% too small.", "r²SCAN puts europium's filled 4f states too high, so the real gap may be much wider than r²SCAN's.", "r²SCAN can choose the wrong magnetic order, or give one to a crystal that really has none."], "caution": "The crystal's structure or ground state is in some doubt; see the notes after the results.", "structure": {"cell": {"a": 10.723, "b": 4.43, "c": 4.237}, "sites": [["Eu", "2a", 0, 0.2101, 0], ["B", "4b", 0.1216, 0.6739, 0.4721], ["B", "4b", 0.2489, 0.822, 0.9969], ["O", "2a", 0, 0.7723, 0.5786], ["O", "4b", 0.1355, 0.7264, 0.1361], ["O", "4b", 0.1415, 0.3572, 0.544], ["O", "4b", 0.2222, 0.8681, 0.64]], "relaxed_in": "r²SCAN", "starting_structure": "a measured one from the Crystallography Open Database"}, "values": {"mean_charges_e": {"Eu": 1.66, "B": 2.44, "O": -1.63}, "mean_basin_volumes_Å3": {"Eu": 17.0, "B": 1.2, "O": 11.3}}, "ground_state": {"method": "r²SCAN", "program": "our DFT code", "energy_above_hull_meV_per_atom": 0, "magnetic_order": "ferromagnetic", "kind_of_order_is_decided_in_this_method": false}, "notes_on_the_results": {"notes": ["The remaining notes are on the crystal's structure and ground state.", "Going by its formulas, the lowest mixture of competing phases holds more trivalent Eu than the crystal does. r²SCAN binds that ion too weakly, and so puts the crystal too low against that mixture.", "The magnetic order is undecided, since the lowest states are too close to rank with confidence.", "The gap depends on the order: in r²SCAN and on the same k-points, another state, with opposed spins and no net moment, has a gap that is 0.21 eV wider."]}, "run_times": {"this_property": ["Our DFT code, r²SCAN single point with Bader charges (24 atoms, 196 k-points, spin-polarised): 47 s on 16 vCPUs (AMD EPYC)."]}}